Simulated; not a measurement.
{"formula": "K6NbAs3O", "space_group": "P2_13", "property": "spin–orbit splittings at the band edges", "method": {"name": "r²SCAN with spin–orbit coupling", "program": "dft", "known_error": "In our tests on 11 semiconductors with no atom heavier than tellurium, r²SCAN's split-off energies were typically 5% under the measured ones (in Carrier and Wei, arXiv:cond-mat/0403409), while its gaps are usually too narrow, and its spin splittings have had only one test against measurement (Sakano et al., arXiv:1205.3005)."}, "notes": ["The bands, and so the gap, were made self-consistent with spin–orbit coupling, with no atom moved.", "Coordinates of k are in the reciprocal axes of the conventional cell.", "The remaining notes are on the crystal's structure and ground state.", "The gap in r²SCAN+rVV10 is typically 20 to 30% too narrow, by our tests."], "structure": {"cell": {"a": 10.971}, "sites": [["K", "4a", 0.0646, 0.0646, 0.0646], ["K", "4a", 0.3867, 0.3867, 0.3867], ["K", "4a", 0.5977, 0.5977, 0.5977], ["K", "12b", 0.0332, 0.2859, 0.3817], ["Nb", "4a", 0.8221, 0.8221, 0.8221], ["As", "12b", 0.053, 0.2708, 0.8622], ["O", "4a", 0.9182, 0.9182, 0.9182]], "relaxed_in": "r²SCAN+rVV10", "starting_structure": "a measured one from the Crystallography Open Database"}, "values": {"r²SCAN_gap_without_the_coupling_eV": 1.54, "r²SCAN_gap_with_the_coupling_eV": 1.52, "valence_top_at": "near k = (0.42, 0, 0)", "conduction_bottom_at": "Γ", "valence_spin_splitting_meV": 10, "valence_spin_splitting_coefficient_α_eV_Å": 0.11, "conduction_spin_splitting_meV": 0, "conduction_spin_splitting_coefficient_α_eV_Å": "under 0.05"}, "ground_state": {"method": "r²SCAN+rVV10", "program": "dft", "energy_above_hull_meV_per_atom": 0, "magnetic_order": "none"}, "notes_on_the_results": {"notes": ["Without the coupling, neither edge is a threefold level that lies clear of the other bands, so no split-off energy is given.", "Spins at the valence edge: the band's two branches lie 10 meV apart. The edge lies 0.048 Å⁻¹ from X, where time reversal makes them meet, and 2.7 meV higher than the band there. Near X they part by 2αk, with a linear coefficient α of 0.11 eV Å along [1 0 0] and next to nothing across it. The spins keep mostly to one axis, along [1 0 0]. Their component along it makes up 100% of their squared length, with each direction of k weighted by its splitting squared. The points that are equivalent to it, or nearly, have other axes, and over them all the share is 33%. Rashba's pattern makes up 0% of the spins' squared length, with the same weights.", "Spins at the conduction edge: the band's two branches lie within 1 meV of each other. Near Γ they have no splitting that is linear in k, or one with a coefficient under 0.05 eV Å."]}, "run_times": {"this_property": ["r²SCAN single point, 2 runs (44 atoms): 16 s (3×3×3 k-mesh) and 19 s (32 k-points) on 16 vCPUs (AMD EPYC).", "r²SCAN single point with band energies, 3 runs (44 atoms, 3×3×3 k-mesh): from 29 s (bands at 9 k-points) to 43 s (bands at 19 k-points) on 16 vCPUs (AMD EPYC), summing to 1.9 min.", "r²SCAN+SOC single point with band energies (44 atoms, 3×3×3 k-mesh, with a search for the band edges over many further k-points): 7.5 min on 16 vCPUs (AMD EPYC).", "Together these used 2.7 vCPU-hours."]}}